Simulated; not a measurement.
{"formula": "Sc6Pd5In", "space_group": "Immm", "property": "plasma frequency and Fermi velocity", "method": {"name": "r²SCAN", "program": "The DFT code and BoltzTraP2 26.3.1", "known_error": "In our tests on 28 metals, its plasma frequencies missed the measured ones by 13% in the median and were mostly too high, most of all in the magnets Fe and FeSn, at 1.7 and 2.6 times the measured."}, "notes": ["BoltzTraP2 interpolated the bands from 2800 irreducible k-points. The sums over the Fermi surface are at 300 K, without spin–orbit coupling. The plasma frequency is Drude's, unscreened. All electrons are taken to have one mean free path λ, which isn't calculated. Correlations that make electrons heavier are left out."], "values": {"plasma_frequency_eV": 4.64, "rms_fermi_velocity_1e5_m_per_s": 4.83, "resistivity_times_mean_free_path_1e-16_ohm_m2": 11.8, "lowest_plasma_frequency_eV": 4.09, "highest_plasma_frequency_eV": 4.95, "resistivity_times_mean_free_path_along_best_axis_1e-16_ohm_m2": 10.6, "resistivity_times_mean_free_path_along_worst_axis_1e-16_ohm_m2": 14.8}, "structure": {"cell": {"a": 4.711, "b": 6.697, "c": 14.144}, "sites": [["Sc", "4g", 0, 0.2345, 0], ["Sc", "8l", 0, 0.2565, 0.3275], ["Pd", "2b", 0, 0.5, 0.5], ["Pd", "4i", 0, 0, 0.1688], ["Pd", "4j", 0.5, 0, 0.3437], ["In", "2c", 0.5, 0.5, 0]], "relaxed_in": "r²SCAN", "starting_structure": "a calculated one from the Alexandria database"}, "ground_state": {"method": "r²SCAN", "program": "dft", "energy_above_hull_meV_per_atom": 31, "magnetic_order": "none"}, "notes_on_the_results": {"notes": ["The plasma frequency is 4.95 eV along a, 4.84 along b and 4.09 along c, with a root mean square of 4.64. On their own k-mesh, these sums have 0.66 states per eV and atom at the Fermi level.", "The resistivity times λ is 10.6 × 10⁻¹⁶ Ω m² along a, 10.9 along b and 14.8 along c, with a harmonic mean of 11.8."]}, "run_times": {"this_property": ["r²SCAN single point with band energies, 12 runs (12 atoms, 192 k-points): from 12 s (bands at 65 k-points) to 41 s (bands at 933 k-points) on 16 vCPUs (AMD EPYC), summing to 5.7 min.", "BoltzTraP2, band interpolation and Boltzmann transport, 5 runs (12 atoms, 8 bands): from 6 s (65 irreducible k-points) to 48 s (2,800 irreducible k-points) on 4 vCPUs (AMD EPYC), summing to 89 s.", "Together these used 96 vCPU-minutes."]}}